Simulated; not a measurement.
{"material": "amorphous As₂₈In₁₂Se₆₀", "nominal_atomic_percent": {"As": 28.0, "In": 12.0, "Se": 60.0}, "how_its_cells_were_made": "A learned potential (a NEP) cooled 6 melts of about 100 atoms (starting temperature 1200 K) at 0.7 K/ps, under 0.3 GPa, and another, PET-MAD, annealed them. VASP, in r²SCAN+rVV10 without spin, then relaxed each glass's atoms and volume at 0 K. The melts were cooled under a load, which was chosen to bring six trial glasses near their measured densities. So fast a quench leaves more disorder than a real glass has, and the composition may really crystallise or unmix.", "cell": "Number 3 of 6. One cell's values scatter about the glass's.", "atoms_in_the_cell": {"As": 28, "In": 12, "Se": 60}, "structure": {"method": "A learned potential's quench, last relaxed in r²SCAN+rVV10 by our DFT code.", "cubic_cell_side_angstrom": 14.125, "positions_angstrom": {"As": [[1.25, 11.18, 13.78], [13.73, 5.97, 3.59], [10.59, 12.5, 8.86], [4.8, 0.22, 10.96], [2.56, 4.63, 13.24], [14.07, 4.86, 1.25], [0.02, 11.28, 2.81], [2.78, 11.45, 5.66], [10.99, 11.32, 11.91], [13.5, 6.48, 12.49], [8.34, 0.59, 10.21], [0.75, 4.61, 9.67], [8.1, 1.94, 8.13], [8.97, 7.05, 1.18], [3.06, 4.04, 3.16], [12.38, 10.6, 5.56], [6.39, 0.92, 0.01], [10.5, 3.61, 3.35], [11.95, 11.71, 1.65], [11.06, 8.17, 10.53], [7.2, 7.74, 13.38], [13.88, 13.99, 6.77], [7.94, 13.35, 6.51], [5.07, 8.99, 4.98], [9.89, 7.7, 6.08], [4.45, 4.53, 10.21], [13.2, 12.44, 12.65], [4.38, 10.88, 10.89]], "In": [[10.24, 0.57, 13.5], [9.2, 11.37, 3.41], [5.86, 2.32, 5.5], [6.09, 5.84, 3.59], [7.14, 5.44, 7.69], [1.75, 12.67, 9.87], [13.74, 2.08, 3.68], [8.16, 4.03, 12.87], [5.84, 12.57, 3.72], [12.4, 4.08, 6.81], [5.11, 11.85, 0.17], [13.46, 7.71, 7.83]], "Se": [[2.62, 3.11, 9.5], [8.3, 4.8, 1.25], [1.47, 12.71, 1.47], [11.05, 9.07, 12.8], [6.51, 13.22, 12.45], [1.34, 6.09, 7.88], [13.22, 9.08, 10.01], [10.65, 9.75, 7.05], [5.08, 4.17, 1.87], [8.22, 12.39, 9.41], [3.15, 6.16, 11.52], [6.96, 11.11, 1.89], [1.97, 14.06, 7.69], [3.59, 10.41, 3.59], [10.34, 13.43, 6.61], [4.92, 12.65, 9.25], [7.85, 7.75, 3.12], [7.52, 4.36, 5.27], [11.62, 5.89, 11.12], [11.24, 2.31, 5.27], [13.6, 11.66, 7.37], [11.36, 5.88, 3.65], [7.33, 6.15, 11.62], [3.88, 9.61, 13.68], [7.6, 0.55, 4.44], [7.61, 11.16, 5.47], [3.91, 9.71, 6.97], [5.7, 1.94, 8.07], [2.81, 13.76, 12.09], [5.91, 9.14, 10.2], [7.36, 9.71, 11.96], [8.33, 0.92, 1.28], [0.12, 9.58, 1.01], [5.1, 7.85, 0.5], [12.09, 2.8, 1.75], [10.78, 13.36, 2.98], [9.47, 12.18, 13.46], [8.61, 4.0, 9.28], [11.2, 6.23, 7.66], [12.37, 6.5, 0.48], [7.94, 7.91, 7.41], [12.78, 0.16, 14.06], [4.3, 13.32, 5.6], [0.42, 13.87, 4.42], [1.58, 2.72, 1.75], [10.73, 0.45, 10.15], [0.07, 4.13, 12.82], [13.33, 2.91, 8.87], [10.29, 2.79, 12.23], [5.81, 2.75, 12.8], [0.36, 4.27, 5.1], [13.88, 8.7, 5.45], [10.98, 9.67, 2.67], [4.6, 0.09, 1.37], [1.91, 6.29, 0.72], [3.47, 2.13, 4.57], [4.7, 5.97, 8.32], [4.03, 6.87, 4.78], [13.55, 13.51, 10.6], [2.28, 10.14, 10.05]]}}, "density": {"method": "The volume that VASP's r²SCAN+rVV10 gave after the learned potential's quench.", "known_error": "It was about 4% under the measured density in 32 chalcogenide glasses and films.", "g_per_cm3": 4.84}, "thermal_conductivity": {"method": "Calculated by the harmonic theory of Allen and Feldman, in r²SCAN+rVV10 without spin, by our plane-wave PAW DFT code. That relaxed the cell's atoms again at its volume, to 0.003 eV/Å, and found its force constants by perturbation theory, at 300 eV and Γ. They were interpolated to 4×4×4 wavevectors. The long-ranged forces of the Born charges are left out in this cell, where the filled and empty levels at that k-point, which may be a defect's, lie within 0.5 eV, and the levels there are smeared by 0.05 eV. A mode's diffusivity sums its couplings to the others by the heat flux, and we gave that sum's delta function a Gaussian's standard deviation of 0.38 meV, which is four spacings of the lower half of the modes. The modes have Bose–Einstein statistics, and the structure is frozen at every temperature. Anharmonicity, the long free paths of sound waves, any electrons' heat and a film's interfaces are left out.", "known_error": "It usually reads low, and it failed its check on changes. For about 35 chalcogenide glasses and films at room temperature, it gave a median of about 0.75 of the measured value, and 0.6 to 1.15 for eight in ten. Most bulk selenides read about 0.7, as did Ge₂Sb₂Te₅, the best-measured film, while one laboratory's films and two Te-rich glasses mostly read high. It followed the changes among bulk Ge–Ga–Se glasses, but among like tellurides it did worse than assuming none. Other temperatures are unchecked, and many such glasses soften or crystallise below 600 K.", "at_300_k_w_per_m_k": 0.146, "along_x_y_and_z_at_300_k_w_per_m_k": [0.151, 0.137, 0.152], "by_temperature_w_per_m_k": {"100 K": 0.133, "150 K": 0.141, "200 K": 0.144, "250 K": 0.146, "300 K": 0.146, "400 K": 0.147, "500 K": 0.148, "600 K": 0.148}}, "run_times": ["r²SCAN+rVV10 relaxation, perturbation theory and Allen–Feldman sums in our DFT code (100 atoms): 914 s on 16 vCPUs (AMD EPYC)."]}